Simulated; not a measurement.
{"material": "amorphous SiO₂/largely crystalline HfO₂ with an oxide layer of 75% Dy and 25% Al", "family": "dipole layers between amorphous silica and largely crystalline hafnia", "design": {"dopant": "Dy", "codopant": "Al", "share": 25}, "added_cations_1e14_per_cm2": {"Al": 1.81, "Dy": 5.44}, "method": "Learned potentials made this structure. NEP89 quenched the two films, and PET-MAD relaxed them, and then, with every mass set to 25 u, melted the middle of the stack at 5000 K, held it at 3200 K for 4.5 ps, cooled it to 1400 K in 9 ps and then to 100 K, and relaxed it. r²SCAN in our DFT code at 500 eV (PAW, Γ point, dipole correction) then relaxed it for up to 12 steps, towards 0.12 eV/Å. Atoms tagged 0 stayed where the potentials put them, and those tagged 2 moved as one body. The undoped stacks' and crystalline oxides' values were calculated beforehand in our DFT code, with the same PAW files. A threshold shift is the vacuum step of a blank, which is the same stack with a layer of HfO₂, less this stack's. The learned potential is poor for open 4f shells, so it melted Y in place of Dy, and only the DFT relaxation tells the two apart. There Dy is trivalent, with its 4f electrons held in the core, so their levels are left out of the gap.", "check_against_measurements": "This method missed its check: for six elements, differences between mean shifts were 0.32 V off, where 0.25 was allowed and predicting no change gives 0.44. That supports a large change's direction, and not its size. The other quantities are unchecked. Measured with Al alone, in other stacks: +40 mV for each 10¹⁴/cm² (Suarez-Segovia et al., IEEE Electron Device Letters), and +0.12 V for 0.56 nm of its oxide (Zheng et al., IEEE Transactions on Electron Devices, 2022). Measured with Dy alone, in other stacks: about −0.25 V from a 1 nm cap, of which an unknown share reached the interface (Van Elshocht et al., Journal of Vacuum Science and Technology B 27, 209, 2009).", "limits": "There is no silicon channel, gate metal or fixed charge, and the layer was put at the interface by hand. The potentials have no explicit long-range electrostatics. PET-MAD's energies favour large dipoles more than r²SCAN's do, so it probably exaggerates differences between layers. The slab's free faces can set its gap. The melt's height is fixed by an assumed volume for each oxide, which the added thickness mostly repeats.", "note": "This is one small glass. Its step scatters from glass to glass by 0.6 to 1.2 V, depending on the layer, so only the mean of many is a prediction. A state's shares are as our DFT code divides it among the atoms, and another division would give other shares.", "caution": "Some of these results are doubtful; see the notes after them.", "zero_of_the_shifts": "The blank only adds HfO₂ to HfO₂, which should shift nothing, yet its vacuum step lies 0.26 ± 0.05 V from that of the stack with no layer, for an unknown cause. So the zero of these shifts is unsure by about that much, and those from the blank were mostly more negative than the measured ones.", "threshold_shift_of_all_cells_V": {"mean": -0.287, "standard_error": 0.082, "cells": 128, "mean_from_the_stack_with_no_layer": -0.023}, "r2SCAN": {"vacuum_step_hafnia_less_silica_eV": -1.03, "slab_gap_eV": 4.328, "highest_filled_state_shares": {"Si": 0.0, "O": 0.95, "Hf": 0.04, "Al": 0.0, "Dy": 0.0}, "lowest_empty_state_shares": {"Si": 0.04, "O": 0.51, "Hf": 0.34, "Al": 0.01, "Dy": 0.1}, "threshold_shift_V": -1.275, "largest_force_left_eV_per_angstrom": 0.03, "dopants": {"Al": {"effective_coordination_number": 4.44, "oxygen_bond_angstrom": 1.797, "share_of_its_oxygens_on_Si": 0.33, "share_of_its_oxygens_on_Hf": 0.56}, "Dy": {"effective_coordination_number": 4.67, "oxygen_bond_angstrom": 2.236, "share_of_its_oxygens_on_Si": 0.67, "share_of_its_oxygens_on_Hf": 0.54}}, "Si_O_Si_bridges": 39, "oxygens_on_one_Si": 18, "O_O_bonds": 0}, "structure_from_the_learned_potentials": {"cell_angstrom": [10.5, 10.5, 29.0], "elements": "Si O Si Si Si O O Si O O Si O O O O O Si O Si O O O O Si O Si Si O O O O Si O O O Si Si Si O O O Si Si Si Si O Si O O O O O O Si O O Si O O O O O O O O O Si O O Si O O Hf Hf O O O O Hf O Hf O O O O O O O Hf O O O O Hf Hf O O O Hf Hf O O Hf Hf O O O Hf O O O O O O O Hf Hf O Hf O O O O O O O O Hf O Hf O Hf Hf O O Hf O Hf O Hf O Hf Hf O Al O O O O O Dy Dy O O Dy Dy O Dy Al O O O O Dy", "tags": "00010100000110000111010101100011010000111011011010101100001101001110101121222121112211121121222212212221221122112221221111221112121121122122111111111111111111111111", "positions_angstrom": [[4.517, 4.554, 6.142], [3.075, 4.313, 6.835], [4.161, 9.939, 6.159], [9.095, 8.017, 12.615], [8.043, 7.101, 6.225], [4.512, 0.725, 10.083], [4.951, 3.144, 5.486], [3.866, 0.668, 8.64], [1.1, 3.578, 8.502], [8.564, 9.489, 8.591], [5.426, 1.963, 6.502], [8.053, 0.237, 10.881], [9.96, 1.556, 14.824], [9.339, 2.092, 8.23], [1.422, 2.11, 6.395], [8.844, 5.83, 5.628], [1.598, 0.598, 6.975], [7.254, 1.064, 14.289], [4.4, 10.313, 11.394], [6.832, 8.404, 10.357], [9.036, 8.365, 6.287], [5.07, 6.521, 11.969], [6.899, 2.22, 7.068], [3.506, 1.201, 16.036], [2.257, 0.732, 8.454], [5.507, 7.544, 10.67], [8.206, 9.309, 10.177], [7.51, 6.721, 7.722], [4.508, 1.939, 7.856], [8.569, 0.456, 6.333], [3.012, 0.351, 12.022], [1.593, 10.301, 12.58], [5.689, 4.797, 7.249], [1.909, 7.783, 14.826], [2.621, 10.382, 5.94], [6.006, 6.187, 8.021], [9.541, 4.578, 6.344], [8.461, 1.982, 6.849], [4.402, 8.736, 10.961], [5.538, 6.34, 9.567], [0.546, 0.836, 11.901], [9.264, 9.726, 7.123], [3.776, 5.387, 12.426], [6.366, 8.186, 15.556], [1.624, 3.633, 6.949], [1.538, 10.384, 14.155], [0.705, 2.624, 15.02], [5.227, 0.574, 5.688], [7.774, 7.074, 12.622], [0.638, 4.596, 6.084], [2.482, 6.298, 12.848], [5.017, 7.252, 7.3], [3.235, 10.097, 16.288], [5.852, 0.315, 14.009], [9.304, 4.631, 7.977], [4.519, 5.859, 5.151], [5.155, 7.275, 5.674], [0.322, 10.137, 7.168], [9.324, 8.456, 11.048], [5.537, 0.302, 12.422], [6.736, 7.377, 5.29], [5.922, 9.234, 14.352], [4.384, 8.617, 5.253], [4.37, 9.854, 7.799], [1.58, 8.708, 12.228], [10.045, 3.409, 10.471], [1.449, 7.464, 13.261], [8.979, 3.137, 5.827], [4.69, 1.233, 14.803], [10.008, 3.449, 8.862], [3.243, 4.26, 11.456], [1.954, 5.23, 17.933], [3.659, 2.932, 22.329], [1.981, 6.577, 19.623], [8.902, 1.521, 21.844], [3.661, 1.56, 23.803], [1.912, 4.05, 22.027], [8.868, 8.112, 18.337], [0.16, 2.936, 22.324], [6.987, 2.651, 20.035], [5.35, 1.235, 19.804], [0.217, 9.428, 16.439], [5.408, 1.522, 21.843], [3.657, 6.82, 23.774], [1.815, 2.662, 18.291], [0.315, 7.966, 20.034], [8.839, 0.145, 18.016], [1.914, 9.307, 22.015], [5.532, 6.265, 19.716], [4.032, 4.58, 16.439], [7.16, 4.38, 23.847], [3.741, 2.639, 20.084], [3.656, 4.378, 23.849], [0.162, 8.19, 22.295], [5.408, 5.528, 23.413], [8.908, 4.047, 22.032], [9.017, 9.405, 13.517], [3.665, 9.616, 23.833], [8.912, 0.266, 23.421], [0.029, 9.371, 18.508], [5.407, 4.048, 22.037], [0.162, 4.38, 23.842], [7.162, 8.187, 22.299], [3.542, 3.883, 18.324], [0.159, 6.82, 23.767], [5.405, 6.775, 21.821], [0.009, 0.237, 19.98], [9.076, 6.566, 19.611], [5.417, 9.305, 22.018], [1.912, 6.78, 21.817], [4.291, 2.066, 17.182], [5.364, 7.681, 18.256], [7.157, 1.562, 23.804], [0.164, 9.618, 23.833], [0.161, 1.561, 23.794], [8.853, 1.438, 19.719], [3.664, 8.188, 22.297], [7.157, 6.82, 23.776], [6.384, 6.168, 13.717], [3.565, 7.967, 20.198], [7.224, 4.516, 14.219], [7.457, 5.375, 19.635], [8.904, 6.776, 21.818], [7.166, 9.617, 23.838], [5.379, 10.326, 18.321], [3.621, 5.426, 19.826], [2.16, 1.999, 15.576], [1.911, 5.528, 23.406], [8.886, 3.009, 18.44], [7.157, 2.934, 22.33], [0.166, 2.705, 20.208], [7.085, 9.158, 18.657], [8.909, 5.528, 23.408], [2.351, 7.768, 17.881], [7.116, 7.823, 20.2], [5.414, 0.266, 23.422], [1.915, 1.524, 21.842], [0.213, 3.988, 18.416], [8.912, 9.305, 22.016], [1.915, 0.266, 23.419], [3.651, 0.147, 20.136], [1.864, 1.3, 19.782], [3.675, 9.232, 18.633], [7.16, 3.924, 16.806], [1.719, 9.43, 15.567], [0.135, 3.741, 16.104], [7.047, 9.22, 16.566], [4.63, 4.886, 13.722], [5.488, 4.405, 18.696], [5.116, 7.139, 15.349], [5.563, 3.458, 15.447], [3.155, 6.483, 16.266], [7.538, 7.068, 15.236], [0.277, 5.392, 19.931], [8.879, 10.402, 15.743], [8.736, 5.02, 15.854], [7.188, 0.145, 20.037], [8.946, 0.983, 12.608], [7.23, 3.885, 18.637], [0.952, 3.278, 13.552], [1.89, 10.263, 18.448], [9.446, 5.568, 17.797], [10.358, 7.086, 13.201], [1.427, 3.0, 11.521]]}, "structure_after_r2SCAN": {"cell_angstrom": [10.5, 10.5, 29.0], "elements": "Si O Si Si Si O O Si O O Si O O O O O Si O Si O O O O Si O Si Si O O O O Si O O O Si Si Si O O O Si Si Si Si O Si O O O O O O Si O O Si O O O O O O O O O Si O O Si O O Hf Hf O O O O Hf O Hf O O O O O O O Hf O O O O Hf Hf O O O Hf Hf O O Hf Hf O O O Hf O O O O O O O Hf Hf O Hf O O O O O O O O Hf O Hf O Hf Hf O O Hf O Hf O Hf O Hf Hf O Al O O O O O Dy Dy O O Dy Dy O Dy Al O O O O Dy", "tags": "00010100000110000111010101100011010000111011011010101100001101001110101121222121112211121121222212212221221122112221221111221112121121122122111111111111111111111111", "positions_angstrom": [[4.517, 4.554, 6.142], [3.075, 4.313, 6.835], [4.161, 9.939, 6.159], [9.019, 7.904, 12.552], [8.043, 7.101, 6.225], [4.498, 0.696, 10.084], [4.951, 3.144, 5.486], [3.866, 0.668, 8.64], [1.1, 3.578, 8.502], [8.564, 9.489, 8.591], [5.426, 1.963, 6.502], [7.988, 0.168, 10.883], [9.91, 1.425, 14.788], [9.339, 2.092, 8.23], [1.422, 2.11, 6.395], [8.844, 5.83, 5.628], [1.598, 0.598, 6.975], [7.208, 0.908, 14.275], [4.36, 10.244, 11.366], [6.776, 8.366, 10.301], [9.036, 8.365, 6.287], [4.996, 6.438, 11.925], [6.899, 2.22, 7.068], [3.443, 1.064, 15.969], [2.257, 0.732, 8.454], [5.474, 7.486, 10.658], [8.158, 9.26, 10.155], [7.51, 6.721, 7.722], [4.508, 1.939, 7.856], [8.569, 0.456, 6.333], [2.96, 0.262, 11.98], [1.535, 10.189, 12.505], [5.689, 4.797, 7.249], [1.824, 7.657, 14.729], [2.621, 10.382, 5.94], [6.006, 6.187, 8.021], [9.541, 4.578, 6.344], [8.461, 1.982, 6.849], [4.361, 8.672, 10.927], [5.525, 6.284, 9.557], [0.485, 0.718, 11.826], [9.264, 9.726, 7.123], [3.717, 5.286, 12.353], [6.287, 8.037, 15.507], [1.624, 3.633, 6.949], [1.453, 10.25, 14.08], [0.652, 2.493, 14.957], [5.227, 0.574, 5.688], [7.69, 6.971, 12.556], [0.638, 4.596, 6.084], [2.405, 6.179, 12.754], [5.017, 7.252, 7.3], [3.156, 9.966, 16.21], [5.805, 0.171, 13.977], [9.304, 4.631, 7.977], [4.519, 5.859, 5.151], [5.155, 7.275, 5.674], [0.322, 10.137, 7.168], [9.259, 8.369, 10.995], [5.501, 0.198, 12.393], [6.736, 7.377, 5.29], [5.838, 9.086, 14.3], [4.384, 8.617, 5.253], [4.37, 9.854, 7.799], [1.535, 8.6, 12.132], [10.034, 3.396, 10.463], [1.381, 7.355, 13.16], [8.979, 3.137, 5.827], [4.636, 1.091, 14.746], [10.008, 3.449, 8.862], [3.205, 4.146, 11.383], [1.887, 5.086, 17.848], [3.608, 2.782, 22.239], [1.928, 6.435, 19.532], [8.851, 1.371, 21.754], [3.61, 1.41, 23.713], [1.86, 3.9, 21.937], [8.809, 7.983, 18.255], [0.109, 2.785, 22.234], [6.931, 2.512, 19.944], [5.292, 1.094, 19.716], [0.157, 9.284, 16.369], [5.356, 1.371, 21.753], [3.605, 6.67, 23.684], [1.756, 2.513, 18.206], [0.268, 7.824, 19.934], [8.781, 0.019, 17.932], [1.863, 9.156, 21.925], [5.475, 6.123, 19.633], [3.973, 4.429, 16.364], [7.108, 4.23, 23.757], [3.683, 2.491, 19.998], [3.604, 4.228, 23.759], [0.111, 8.04, 22.205], [5.356, 5.378, 23.323], [8.856, 3.897, 21.942], [8.96, 9.281, 13.466], [3.614, 9.466, 23.743], [8.861, 0.115, 23.331], [-0.039, 9.242, 18.437], [5.356, 3.898, 21.947], [0.11, 4.23, 23.752], [7.111, 8.036, 22.209], [3.481, 3.747, 18.248], [0.107, 6.67, 23.677], [5.354, 6.625, 21.731], [-0.055, 0.099, 19.905], [9.016, 6.429, 19.522], [5.365, 9.154, 21.928], [1.86, 6.63, 21.727], [4.236, 1.919, 17.113], [5.331, 7.542, 18.177], [7.105, 1.412, 23.714], [0.112, 9.467, 23.743], [0.11, 1.411, 23.704], [8.792, 1.302, 19.629], [3.612, 8.037, 22.207], [7.105, 6.67, 23.686], [6.315, 6.034, 13.66], [3.512, 7.819, 20.104], [7.14, 4.377, 14.141], [7.4, 5.236, 19.55], [8.852, 6.626, 21.728], [7.115, 9.467, 23.748], [5.324, 10.188, 18.23], [3.558, 5.282, 19.74], [2.11, 1.874, 15.5], [1.86, 5.378, 23.316], [8.823, 2.889, 18.36], [7.105, 2.784, 22.24], [0.113, 2.561, 20.113], [7.025, 9.016, 18.583], [8.858, 5.378, 23.318], [2.333, 7.608, 17.771], [7.063, 7.675, 20.116], [5.363, 0.116, 23.332], [1.864, 1.373, 21.752], [0.158, 3.849, 18.345], [8.86, 9.155, 21.926], [1.863, 0.116, 23.329], [3.605, -0.001, 20.042], [1.809, 1.149, 19.699], [3.627, 9.087, 18.544], [7.086, 3.763, 16.728], [1.647, 9.294, 15.486], [0.088, 3.622, 16.024], [6.984, 9.082, 16.494], [4.543, 4.781, 13.661], [5.428, 4.265, 18.617], [5.033, 6.996, 15.309], [5.486, 3.313, 15.366], [3.046, 6.308, 16.154], [7.459, 6.916, 15.18], [0.216, 5.253, 19.852], [8.818, 10.25, 15.688], [8.666, 4.852, 15.787], [7.132, 0.005, 19.956], [8.906, 0.877, 12.611], [7.162, 3.748, 18.558], [0.909, 3.14, 13.489], [1.829, 10.102, 18.384], [9.38, 5.437, 17.715], [10.294, 6.973, 13.095], [1.395, 2.878, 11.468]]}, "notes_on_the_results": {"known_limit": "Where our DFT code holds a lanthanide's 4f shell in the core, it uses pslibrary's PAW files with an added f projector. That projector was set by agreement with VASP, so a repeat in VASP isn't wholly independent. "}, "run_times": ["melt and quench of 2 cells with the learned potential PET-MAD, 64 runs (164 atoms): 2,226 to 5,604 s each on 4 vCPUs (AMD EPYC, Intel Xeon).", "r²SCAN relaxation in our DFT code, 128 runs (164 atoms): 126 to 999 s each on 16 vCPUs (AMD EPYC, Intel Xeon).", "HSE06 single point in our DFT code, 4 runs (164 atoms): 630 to 1,630 s each on 16 vCPUs (AMD EPYC, Intel Xeon)."]}